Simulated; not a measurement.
{"formula": "Rb2Na3InBr6", "space_group": "C2/m", "property": "spin–orbit splittings at the band edges", "method": {"name": "r²SCAN with spin–orbit coupling", "program": "dft", "known_error": "In our tests on 11 semiconductors with no atom heavier than tellurium, r²SCAN's split-off energies were typically 5% under the measured ones (in Carrier and Wei, arXiv:cond-mat/0403409), while its gaps are usually too narrow, and its spin splittings have had only one test against measurement (Sakano et al., arXiv:1205.3005)."}, "notes": ["The bands, and so the gap, were made self-consistent with spin–orbit coupling, with no atom moved.", "The crystal has an inversion, which with time reversal keeps every level twofold, so no band's spins are split.", "Coordinates of k are in the reciprocal axes of the conventional cell.", "The remaining notes are on the crystal's structure and ground state.", "The gap of a halide in r²SCAN+rVV10 is typically 25 to 35% too narrow, by our tests."], "values": {"r²SCAN_gap_without_the_coupling_eV": 3.22, "r²SCAN_gap_with_the_coupling_eV": 3.18, "valence_top_at": "near k = (1, 0.11, −0.5)", "conduction_bottom_at": "zone-boundary point k = (0.5, 0.5, 0)", "valence_spin_splitting_meV": 0, "valence_spin_splitting_coefficient_α_eV_Å": 0, "conduction_spin_splitting_meV": 0, "conduction_spin_splitting_coefficient_α_eV_Å": 0}, "structure": {"cell": {"a": 19.712, "b": 4.398, "c": 9.088, "beta": 106.18}, "sites": [["Rb", "4i", 0.3355, 0, 0.1735], ["Na", "2a", 0, 0, 0], ["Na", "4i", 0.3331, 0, 0.6687], ["In", "2c", 0, 0, 0.5], ["Br", "4i", 0.1583, 0, 0.1019], ["Br", "4i", 0.1729, 0, 0.5558], ["Br", "4i", 0.4899, 0, 0.7651]], "relaxed_in": "r²SCAN+rVV10", "starting_structure": "a calculated one from the Alexandria database"}, "ground_state": {"method": "r²SCAN+rVV10", "program": "dft", "energy_above_hull_meV_per_atom": 39, "magnetic_order": "none"}, "notes_on_the_results": {"notes": ["Without the coupling, neither edge is a threefold level that lies clear of the other bands, so no split-off energy is given."]}, "run_times": {"this_property": ["r²SCAN single point, 2 runs (12 atoms): 5 s (24 k-points) and 21 s (108 k-points) on 4 vCPUs (Intel Xeon).", "r²SCAN single point with band energies (12 atoms, 24 k-points, bands at 65 k-points): 11 s on 16 vCPUs (Intel Xeon).", "r²SCAN single point with band energies, 2 runs (12 atoms, 24 k-points): 13 s (bands at 36 k-points) and 18 s (bands at 30 k-points) on 4 vCPUs (Intel Xeon).", "r²SCAN+SOC single point with band energies (12 atoms, 24 k-points, with a search for the band edges over many further k-points): 14 s on 16 vCPUs (Intel Xeon).", "Together these used 10 vCPU-minutes."]}}